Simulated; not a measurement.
{"formula": "LaPtSb", "space_group": "F-43m", "property": "relaxed structure and formation energy", "method": {"name": "r²SCAN+rVV10", "program": "our DFT code"}, "notes": ["A learned potential took the relaxation's first steps, and DFT finished it. No distortion of lower symmetry was looked for, except any that an order of spins or orbitals brings, so the crystal may be unstable against one.", "The values with spin–orbit coupling rest on a further run, with no atom moved. All the others leave it out. In our tests on six compounds, our DFT code and VASP differed by 0.01 eV per atom on average in the coupling's effect on the formation energy.", "The hull is built from a list of measured and predicted phases of these elements, in the same method. Most of those were relaxed by a learned potential and then loosely by DFT, which in a few left the potential's cell as it was.", "In our tests the cohesive energies of 22 transition metals missed by 0.4 eV per atom on average, and a compound carries its elements' errors in proportion.", "The formation energy is relative to double hcp La, fcc Pt and rhombohedral Sb.", "Its two gaps alone don't show whether spin–orbit coupling has inverted the bands.", "Without spin–orbit coupling, a narrow gap in r²SCAN+rVV10 of a compound of Sb, Te, Hg or Tl can be too wide as well as too narrow.", "With spin–orbit coupling a gap in r²SCAN+rVV10 is usually too narrow, unless the bands are inverted, so it needn't be nearer the real one than the gap without."], "caution": "Some of these results are doubtful; see the notes after them.", "values": {"formation_energy_eV_per_atom": -1.27, "energy_above_hull_meV_per_atom": 55, "cohesive_energy_eV_per_atom": 5.65, "band_gap_eV": 0.4, "gap_is_direct": true, "least_direct_gap_eV": 0.4, "density_g_per_cm3": 9.59, "volume_Å3_per_atom": 26.3, "magnetic_order": "none", "formation_energy_with_spin_orbit_eV_per_atom": -1.247, "band_gap_with_spin_orbit_eV": 0.22, "least_direct_gap_with_spin_orbit_eV": 0.22, "dimensions_of_bonding": 3, "is_polar": false, "nearest_neighbours_Å": {"La–Pt": 2.95, "Pt–Sb": 2.95}, "neighbours": {"La": "4 Pt at 2.95 Å and 6 Sb at 3.40 Å", "Pt": "4 La at 2.95 Å and 4 Sb at 2.95 Å", "Sb": "4 Pt at 2.95 Å and 6 La at 3.40 Å"}, "lowest_mixture_of_other_formulas": [{"formula": "La3Pt3Sb4", "space_group": "I-43d", "share_of_atoms": 0.631, "formation_energy_eV_per_atom": -1.191, "structure_is_by_analogy": true}, {"formula": "La7Pt16", "space_group": "I-42m", "share_of_atoms": 0.207, "formation_energy_eV_per_atom": -1.123, "structure_is_by_analogy": true}, {"formula": "LaSb", "space_group": "Fm-3m", "share_of_atoms": 0.162, "formation_energy_eV_per_atom": -1.52, "structure_is_from": "the Materials Project"}], "energy_above_that_mixture_meV_per_atom": -40}, "structure": {"cell": {"a": 6.809}, "sites": [["La", "4a", 0, 0, 0], ["Pt", "4c", 0.25, 0.25, 0.25], ["Sb", "4b", 0.5, 0.5, 0.5]], "relaxed_in": "r²SCAN+rVV10", "before_relaxation": {"source": "a calculated one from the Alexandria database", "space_group": "F-43m", "cell": {"a": 6.856}, "sites": [["La", "4a", 0, 0, 0], ["Pt", "4c", 0.25, 0.25, 0.25], ["Sb", "4b", 0.5, 0.5, 0.5]]}}, "notes_on_the_results": {"notes": ["With a gap as narrow as this crystal's, r²SCAN+rVV10 can put the wrong valley lowest, as it does in Ge.", "The crystal lies 55 meV per atom above another structure of this formula, one built by analogy with a form of PrPtSb, in space group P6_3mc. That structure has a formation energy of −1.325 eV per atom and 25.1 Å³ per atom, and is listed with 6 atoms in its primitive cell. On its own mesh of k-points, that structure's gap is zero in r²SCAN+rVV10.", "The relaxed crystal is itself among the listed phases, one built by analogy with a form of GdPtSb.", "No moments survive from a start with parallel spins.", "The band gap is direct, at Γ."], "on_the_method": {"known_error": "On compounds with a large volume per atom in our tests, it missed measured formation enthalpies by 0.06 eV per atom and volumes by 1.7% on average. Its competing phases and elements may have used any of our builds. Put on one zero, their energies agreed within 0.13 meV per atom in nine of ten, but about one magnetic run in fifty ended in another state."}}, "run_times": {"relaxation_and_ground_state": ["The learned potential PET-MAD, first guess at the structure, which DFT may not use (3 atoms): 14 s on 4 vCPUs (AMD EPYC).", "Our DFT code, r²SCAN+rVV10 single point, 3 runs (3 atoms): from 4 s (5×5×5 k-mesh, spin-polarised) to 4 s (5×5×5 k-mesh) on 4 vCPUs (AMD EPYC), summing to 12 s.", "Our DFT code, r²SCAN+rVV10 relaxation (3 atoms, 6×6×6 k-mesh, 3 steps): 6 s on 4 vCPUs (AMD EPYC).", "Our DFT code, r²SCAN+rVV10 single point with band energies, 2 runs (3 atoms, 7×7×7 k-mesh): 4 s (bands at 2 k-points) and 5 s (bands at 68 k-points) on 4 vCPUs (AMD EPYC).", "Our DFT code, r²SCAN+rVV10+SOC single point with band energies, 2 runs (3 atoms, 5×5×5 k-mesh): 5 s (with a search for the band edges over many further k-points) and 6 s (bands at 8 k-points) on 4 vCPUs (AMD EPYC).", "Together these used 3.5 vCPU-minutes."]}}